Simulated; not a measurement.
{"kind": "a ferroelectric domain wall's energy and its barrier to moving", "material": "LiTaO₃", "phase": "the lithium niobate structure (R3c, on hexagonal axes), whose non-polar parent is R-3c", "condition": "a bulk crystal strained across its polar axis, by +2% in both directions, with c relaxed, as in a film", "wall": "180° wall on (11-20), the Y wall", "method": "Plane-wave PAW DFT at 0 K, with no applied field and no zero-point energy, in our DFT code, whose builds are named with the runs below. The main method is r²SCAN+rVV10, on whose forces the structures were relaxed. The periodic cell has 110 sites and two walls, and is 29 Å long. Its first two vectors are the single domain's, and its third was free, under that domain's own stress, so that the energies are enthalpies. The two domains were joined at a plane and relaxed, from 2 starts. The learned potential PET-MAD then relaxed 15 shaken or shifted copies of one wall, and DFT tried 1 of the other forms that it found. The step is a climbing elastic band of 15 images, on which one wall moves by 2.61 Å to its next like place, everywhere at once. PET-MAD relaxed 2 starting paths, and DFT 1 of them, with steps that the potential proposed. Since the path can have several humps, each method's barrier is its highest single point among the images that lie over 60% of the way up its band, or up the main method's, less any that ties with the top. LDA and HSE06 may have a lower path of their own, or a higher point between two images. All that was done again in r²SCAN and PBEsol, each from its own relaxed crystal. The values in LDA and HSE06 are single points on the main method's structures, stretched to each one's own lattice, which tend to agree better than separate relaxations would. Our DFT code's energies are on a 4×4×1 k-mesh through Γ, where the relaxations and the images of the band had a coarser, shifted 2×4×1, on which a barrier and its field can be a tenth higher, at a cutoff of 540 eV (510 in HSE06). Its search for lower electronic states was on for each of those points, which were closed shells, without spin. A real wall moves far more easily, by small nuclei and with the help of heat.", "numerical_checks": "In a few early wurtzites and PbTiO₃, VASP's wall energies and barriers on the same structures lay within 3% of these. In 19 walls a search three times as wide changed no energy by over 0.1%, and lowered no barrier by over 3.4 mJ/m² (7%). In short cells of 17 wurtzites and PbTiO₃ the RPA's wall energies lay 3 to 14% over r²SCAN's, and its barriers within 9%. In AgI, CuI and CuBr its energies were 25 to 290% higher, and its barriers up to 41%. In nine fluorites its energies lay within 3%, but for the Pbca wall's, which were about 10 mJ/m² (35 to 71%) lower, and its barriers were up to 54% higher. In longer cells GaN's values moved by under 1%, and the energy and barrier of PbTiO₃'s 90° wall by 1.5 and 11%.", "series": ["The 180° wall on (11-20), the Y wall, in bulk LiTaO₃ that is strained across its polar axis, changing the biaxial strain"], "lab_check": "No measured barrier or binding energy was found, nor any directly measured wall energy, so those are unchecked. The main method met all three marks on walls' structure, which were set beforehand. Across LiNbO₃'s Y wall Nb's shift changes by 55.5 pm, against an imaged 55 (1% more), and goes from −90% to +90% in 4.8 Å, against 2.6 to 5.2 (arXiv:1807.06525). The Y wall is 11% lower than the X wall, and is the one that real domains favour (as quoted in arXiv:1611.02059).", "wall_energy_mJ_per_m2": {"r²SCAN+rVV10": 73.1, "r²SCAN": 73.2, "PBEsol": 59.8, "LDA": 54.1, "HSE06": 68.1}, "barrier_to_one_step_mJ_per_m2": {"r²SCAN+rVV10": 17.7, "r²SCAN": 17.2, "PBEsol": 15.1, "LDA": 17.3, "HSE06": 15.6}, "frame": "The wall lies in the xy plane, with the domain A above it and B below, and a step moves it upwards, so that B grows. From the non-polar parent, A's cations are shifted against its anions towards +x, and B's towards −x, and at a 90° wall both towards +z as well. A row is a line of atoms along x.", "in_r²SCAN+rVV10": {"single_domain": {"lattice_Å": {"a": 5.219, "c": 13.604}, "tensile_stress_GPa": {"a": 4.6, "c": 0.0}, "change_of_polarisation_as_the_wall_passes_by_Berry_phases_µC_per_cm2": 112.9}, "expansion_across_the_wall_pm": -1, "offset_of_A's_Ta_lattice_from_B's_along_x_and_y_pm": [18, 3], "width_2ξ_of_a_tanh_profile_Å": 2.9, "largest_polar_shift_along_y_in_the_wall_Å": 0.01, "rows_across_the_wall": {"columns": "element, height above the wall (Å), shift along x (Å) from the middle of its 6 oxygens, or for Li of the triangle that it passes through", "rows": ["Ta -6.5 -0.186", "Li -6.5 -0.611", "Ta -3.9 -0.175", "Li -3.9 -0.592", "Ta -1.3 -0.116", "Li -1.3 -0.504", "Ta 1.3 0.117", "Li 1.3 0.504", "Ta 3.9 0.177", "Li 3.9 0.594", "Ta 6.5 0.189", "Li 6.5 0.610"]}, "bonds_and_charges": {"about": "An ion's neighbours are the counter-ions within 1.27 times the mean of its three shortest bonds.", "in_a_domain": {"Li": {"ions_by_number_of_neighbours": {"6": 2}, "shortest_mean_longest_bond_Å": [2.077, 2.188, 2.302], "least_and_most_Bader_charge": [0.91, 0.91]}, "Ta": {"ions_by_number_of_neighbours": {"6": 2}, "shortest_mean_longest_bond_Å": [1.915, 1.994, 2.074], "least_and_most_Bader_charge": [3.04, 3.04]}, "O": {"least_and_most_Bader_charge": [-1.32, -1.32]}}, "within_2.9_Å_of_the_wall": {"O": {"least_and_most_Bader_charge": [-1.35, -1.29]}, "Li": {"ions_by_number_of_neighbours": {"6": 4}, "shortest_mean_longest_bond_Å": [2.036, 2.207, 2.465], "least_and_most_Bader_charge": [0.91, 0.91]}, "Ta": {"ions_by_number_of_neighbours": {"6": 4}, "shortest_mean_longest_bond_Å": [1.937, 1.989, 2.05], "least_and_most_Bader_charge": [3.06, 3.06]}}, "the_same_at_the_top_of_the_step": {"Li": {"ions_by_number_of_neighbours": {"5": 2, "6": 4}, "shortest_mean_longest_bond_Å": [2.008, 2.198, 2.51], "least_and_most_Bader_charge": [0.91, 0.91]}, "Ta": {"ions_by_number_of_neighbours": {"6": 6}, "shortest_mean_longest_bond_Å": [1.919, 1.989, 2.066], "least_and_most_Bader_charge": [3.05, 3.07]}, "O": {"least_and_most_Bader_charge": [-1.35, -1.29]}}}, "step": {"wall's_area_in_the_cell_Å2": 41.0, "images'_energies_meV": [0, 5, 16, 29, 39, 47, 50, 51, 51, 51, 50, 45, 38, 27, 15, 5, 0], "share_of_the_step's_dipole_by_formal_charges": [0.0, 0.06, 0.11, 0.18, 0.24, 0.3, 0.36, 0.43, 0.51, 0.59, 0.66, 0.72, 0.77, 0.83, 0.89, 0.94, 1.0], "furthest_move": "Li, by 0.96 Å"}}, "in_r²SCAN": {"lattice_Å": {"a": 5.24, "c": 13.647}, "tensile_stress_GPa": {"a": 4.5, "c": 0.0}, "change_of_polarisation_as_the_wall_passes_by_Berry_phases_µC_per_cm2": 114.5, "width_2ξ_Å": 2.9}, "in_PBEsol": {"lattice_Å": {"a": 5.241, "c": 13.614}, "tensile_stress_GPa": {"a": 4.3, "c": 0.0}, "change_of_polarisation_as_the_wall_passes_by_Berry_phases_µC_per_cm2": 109.6, "width_2ξ_Å": 2.9}, "band_edges": {"about": "On the k-mesh, with the potentials lined up in the middles of the domains.", "r²SCAN+rVV10": {"gap_of_a_single_domain_eV": 4.333, "gap_of_the_cell_with_walls_eV": 4.022, "shifts_of_its_valence_and_conduction_edges_eV": [0.04, -0.27]}, "HSE06": {"gap_of_a_single_domain_eV": 5.36, "gap_of_the_cell_with_walls_eV": 5.033, "shifts_of_its_valence_and_conduction_edges_eV": [0.06, -0.27]}}, "structure_in_r²SCAN+rVV10": {"about": "The atoms within 5.5 Å of the plane where the domains were joined, in Å.", "cell": [[13.604, 0.0, 0.0], [-4.535, 3.013, 0.0], [4.534, 1.507, 28.704]], "atoms": ["O 1.034 -0.275 -4.957", "O 5.564 0.152 -4.865", "O 10.096 -0.126 -4.542", "Li 7.243 1.437 -3.911", "Li 0.426 1.412 -3.914", "Ta 4.253 1.412 -3.914", "Ta -2.553 1.414 -3.919", "O 3.291 -0.121 -3.291", "O 12.360 0.165 -2.966", "O 3.291 2.734 -2.874", "O 5.555 1.242 -2.327", "O 10.076 1.674 -2.281", "O 1.012 1.392 -1.933", "Li 2.711 -0.049 -1.327", "Li 9.535 -0.045 -1.331", "Ta -0.262 -0.067 -1.297", "Ta 6.544 -0.078 -1.311", "O 7.820 1.391 -0.694", "O 3.193 1.651 -0.291", "O -1.346 1.233 -0.326", "O -3.590 2.728 0.292", "O 5.485 0.134 0.325", "O 5.388 2.989 0.695", "Li 8.207 1.411 1.330", "Li 1.430 1.416 1.326", "Ta 4.402 1.433 1.296", "Ta 11.199 1.444 1.310", "O -1.409 2.988 1.933", "O 12.189 0.125 2.329", "O 3.131 2.707 2.280", "O 5.381 1.202 2.965", "O 9.918 1.644 2.876", "O 0.847 1.487 3.291", "Li -0.818 2.971 3.914", "Li 5.965 2.939 3.911", "Ta 8.957 2.965 3.913", "Ta 2.157 2.965 3.919", "O 7.644 1.495 4.541", "O 3.103 1.642 4.953", "O 12.181 1.215 4.869", "O 0.839 3.144 5.499"]}, "run_times": ["r²SCAN+rVV10 relaxation of the unit cell in our DFT code, with starts or steps proposed by the learned potential PET-MAD, and its Berry phases, 2 runs (10 atoms): 64 to 75 s each on 8 vCPUs (AMD EPYC).", "r²SCAN+rVV10 relaxations and elastic bands of a clean wall in our DFT code, with starts or steps proposed by the learned potential PET-MAD (110 atoms): 1,074 s on 16 vCPUs (AMD EPYC).", "r²SCAN+rVV10 elastic band in our DFT code, repeated with more images, with starts or steps proposed by the learned potential PET-MAD (110 atoms): 1,020 s on 16 vCPUs (Intel Xeon).", "r²SCAN+rVV10 single points in our DFT code, with a search for lower electronic states (110 atoms): 2,084 s on 16 vCPUs (Intel Xeon).", "LDA relaxation of the unit cell in our DFT code, with starts or steps proposed by the learned potential PET-MAD, and its Berry phases, 2 runs (10 atoms): 52 to 55 s each on 8 vCPUs (AMD EPYC).", "LDA single points in our DFT code, with a search for lower electronic states (110 atoms): 434 s on 16 vCPUs (Intel Xeon).", "HSE06 relaxation of the unit cell in our DFT code, with starts or steps proposed by the learned potential PET-MAD, 2 runs (10 atoms): 95 to 129 s each on 8 vCPUs (AMD EPYC).", "HSE06 single points in our DFT code, with a search for lower electronic states (110 atoms): 254 s on one H100.", "r²SCAN relaxation of the unit cell in our DFT code, with starts or steps proposed by the learned potential PET-MAD, and its Berry phases, 2 runs (10 atoms): 76 to 80 s each on 8 vCPUs (AMD EPYC).", "r²SCAN relaxations and elastic bands of a clean wall in our DFT code, with starts or steps proposed by the learned potential PET-MAD (110 atoms): 828 s on 16 vCPUs (AMD EPYC).", "r²SCAN elastic band in our DFT code, repeated with more images, with starts or steps proposed by the learned potential PET-MAD, 2 runs (110 atoms): 813 to 2,346 s each on 16 vCPUs (AMD EPYC, Intel Xeon).", "r²SCAN single points in our DFT code, with a search for lower electronic states (110 atoms): 1,787 s on 16 vCPUs (Intel Xeon 6975P-C).", "PBEsol relaxation of the unit cell in our DFT code, with starts or steps proposed by the learned potential PET-MAD, and its Berry phases, 2 runs (10 atoms): 60 to 66 s each on 8 vCPUs (AMD EPYC).", "PBEsol relaxations and elastic bands of a clean wall in our DFT code, with starts or steps proposed by the learned potential PET-MAD (110 atoms): 809 s on 16 vCPUs (AMD EPYC).", "PBEsol elastic band in our DFT code, repeated with more images, with starts or steps proposed by the learned potential PET-MAD (110 atoms): 1,060 s on 16 vCPUs (Intel Xeon).", "PBEsol single points in our DFT code, with a search for lower electronic states (110 atoms): 1,138 s on 16 vCPUs (Intel Xeon)."]}